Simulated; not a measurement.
{"formula": "Ag5Zn2Sn", "space_group": "I4/mmm", "property": "electric field gradients and quadrupole couplings", "method": {"name": "r²SCAN", "program": "dft", "known_error": "In our tests on 74 crystals, 83 quadrupole couplings of various elements lay typically 10% from the measured ones, and within 25% four times in five, though small ones can be far off."}, "notes": ["The gradients are for atoms at rest. Vzz is the tensor's principal value of largest size. A coupling is the size of eQVzz/h, for the isotope's tabulated quadrupole moment Q (Stone, IAEA, INDC(NDS)-0833, 2021). A site's number counts its element's sites in the structure's order.", "Spin–orbit coupling is left out, which can move the gradients at and beside Sn. In our tests it moved some heavy elements' by next to nothing, and Bi's in Bi₂Se₃ by over half.", "The remaining notes are on the crystal's structure and ground state.", "r²SCAN puts grey tin, the reference for Sn, about 0.1 eV per atom too far below white tin, the metal (against the real difference in Mehl et al., arXiv:2010.07168). So a metal's formation energy can be about 0.1 eV too high for each Sn atom, as our fit to measured intermetallics also finds, with a wide scatter. That changes its energy above the hull only where elemental Sn is a competing phase."], "caution": "Some of these results are doubtful; see the notes after them.", "structure": {"cell": {"a": 6.682, "c": 6.232}, "sites": [["Ag", "2a", 0, 0, 0], ["Ag", "8f", 0.25, 0.25, 0.25], ["Zn", "4c", 0, 0.5, 0], ["Sn", "2b", 0, 0, 0.5]], "relaxed_in": "r²SCAN", "starting_structure": "a calculated one from the Alexandria database"}, "values": {"sites": {"Ag1": {"Vzz_1e21_V_per_m2": 1.69, "asymmetry": 0.0}, "Ag2": {"Vzz_1e21_V_per_m2": -2.74, "asymmetry": 0.29}, "Zn": {"Vzz_1e21_V_per_m2": 2.09, "asymmetry": 0.32, "Vzz_axis": "at right angles to c", "isotope": "67Zn", "quadrupole_coupling_size_MHz": 6.16, "highest_NQR_line_MHz": 1.81}, "Sn": {"Vzz_1e21_V_per_m2": -2.17, "asymmetry": 0.0}}}, "ground_state": {"method": "r²SCAN", "program": "dft", "energy_above_hull_meV_per_atom": 95, "magnetic_order": "none"}, "notes_on_the_results": {"notes": ["At Ag1, Ag2 and Sn, a coarser mesh of k-points may change the gradient by up to a quarter, or by 0.04 × 10²¹ V/m² where it is small.", "The remaining notes are on the crystal's structure and ground state.", "Started from a learned potential's guess instead, DFT relaxes the crystal into another form, with space group I4/mmm and 17.32 Å³ per atom, which is 11 meV per atom lower, and which the energy above the hull doesn't count."]}, "run_times": {"this_property": ["r²SCAN single point with electric field gradients (8 atoms, 2,916 k-points): 20 s on 16 vCPUs (Intel Xeon).", "r²SCAN single point with electric field gradients (8 atoms, 11×11×11 k-mesh): 34 s on 4 vCPUs (Intel Xeon).", "Together these used 7.6 vCPU-minutes."]}}